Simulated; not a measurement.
{"material": "amorphous C₇₈H₂₂ at 1.973 g/cm³", "family": "covalent amorphous films", "design": {"base": "C", "second": "H", "second_percent": 22, "third": null, "third_percent": 0, "fourth": null, "fourth_percent": 0, "packing": 66}, "nominal_atomic_percent": {"C": 78.0, "H": 22.0}, "method": "One cell of this glass, which learned potentials quenched from the melt and DFT then relaxed. One cell's values scatter about the glass's. Springs hindered gas molecules from forming while it was hot, and where there is Si they also hinder any O from bonding to C or H. The density is an input. So fast a quench leaves far more dangling bonds than a real film has, and the composition may really crystallise or unmix. VASP then calculated the cells in r²SCAN+rVV10 at one k-point, without spin. A cell counts as relaxed if no force is over 0.15 eV/Å. A learned potential proposes how the ions follow a strain or a field, and directions in which it slides are pinned. That can leave one cell's modulus a fifth too high. The moduli are Voigt's averages, an upper bound. Neighbours are counted within 0.4 Å of the sum of their covalent radii but not across four-membered rings, and their means are over the atoms other than hydrogen. The mean bond length averages each kind of bond's median, and leaves out bonds to hydrogen. The formation energy is from the elements' crystals and molecules, whose runs had their own cutoff and k-meshes, with no correction. The electrons' responses are plain r²SCAN's. The spectrum is of independent electrons on a finer mesh, with the empty bands raised by HSE06's shift. The index is at 633 nm, from ε∞ in a finite field, with that spectrum's dispersion. A defect's absorption can pull a cell's index below √ε∞.", "check_against_measurements": {"summary": "Against measurements on deposited films, at their measured densities, this method's mean error, and its root-mean-square error in a change, were: Young's modulus 15% high and 31% (9 cases, and 4 with no value); index 31% high and 76% (10 cases, and 7 with no value); dielectric constant κ 4% low and 23% (13 cases, and 1 with no value). Over amorphous materials of all sorts, they were 1% high and 2% for 50 bond lengths, and 1% high and 13% for 53 coordination numbers. The index did no better than predicting no change. No formation energy or thermal conductivity was compared.", "properties": {"Young's modulus": {"bar": "missed, with an error in a change of 31%, against a bar of 22% and 143% for predicting no change", "least_change_taken_as_resolved": "37%"}, "dielectric constant κ": {"bar": "missed, with an error in a change of 23%, against a bar of 15% and 40% for predicting no change", "least_change_taken_as_resolved": "27%"}, "mean bond length": {"bar": "missed, with an error in a change of 2.7% among films, against a bar of 2% and 22% for predicting no change", "least_change_taken_as_resolved": "4%"}, "mean coordination number": {"bar": "missed, with an error in a change of 13% (15% among films), against a bar of 10% and 69% for predicting no change", "least_change_taken_as_resolved": "17%"}}, "failed": {"refractive index": "an error in a change of 76%, against a bar of 3.5% and 18% for predicting no change"}}, "atoms_in_the_cell": {"C": 92, "H": 26}, "density_g_per_cm3": 1.973, "youngs_modulus_gpa": 162.859, "mean_coordination": 3.152, "mean_bond_length_angstrom": 1.424, "formation_energy_ev_per_atom": 0.324, "pressure_gpa": 6.348, "bulk_modulus_gpa": 113.51, "shear_modulus_gpa": 64.582, "hse06_gap_between_levels_at_gamma_ev": 0.259, "failures": ["It gave no response to a field. Its gap in r²SCAN is under 0.25 eV, which is too narrow for a finite field."], "structure_from_the_learned_potential": {"cubic_cell_side_angstrom": 9.838, "positions_angstrom": {"C": [[7.514, 9.744, 2.373], [8.005, 3.758, 7.411], [9.301, 2.748, 1.352], [7.162, 9.199, 3.604], [3.881, 7.85, 2.449], [4.597, 0.982, 9.39], [4.143, 3.2, 2.606], [7.765, 3.774, 3.746], [6.261, 6.518, 3.838], [5.785, 8.512, 8.165], [6.257, 6.464, 9.669], [7.677, 2.628, 8.094], [3.976, 4.269, 5.799], [5.897, 1.356, 9.187], [7.936, 8.278, 5.733], [0.034, 9.571, 2.907], [3.399, 3.501, 0.263], [0.543, 8.332, 6.234], [8.345, 5.115, 4.046], [1.82, 2.877, 1.972], [5.761, 7.609, 4.747], [9.621, 2.683, 0.031], [2.758, 3.442, 7.806], [4.95, 8.736, 2.639], [5.907, 7.528, 8.87], [1.677, 4.782, 5.452], [6.506, 0.281, 1.486], [7.416, 5.737, 1.888], [0.173, 9.188, 9.7], [0.566, 3.109, 6.96], [5.327, 5.906, 3.073], [6.37, 2.037, 8.039], [5.374, 4.559, 0.942], [5.897, 9.01, 6.881], [8.747, 1.857, 8.868], [0.99, 8.024, 0.033], [2.976, 4.984, 4.773], [8.823, 6.609, 7.357], [6.868, 0.936, 0.306], [0.742, 1.065, 5.667], [3.031, 9.443, 0.779], [0.13, 2.632, 3.731], [1.45, 3.17, 8.174], [2.102, 3.125, 0.624], [5.119, 3.447, 3.58], [0.456, 2.805, 2.396], [2.221, 7.341, 4.631], [9.526, 9.35, 4.207], [4.719, 4.729, 8.421], [5.205, 9.716, 1.663], [1.699, 7.516, 1.19], [5.806, 1.757, 6.772], [9.32, 4.163, 7.085], [3.698, 3.86, 8.772], [1.297, 7.151, 5.611], [3.965, 6.546, 3.113], [8.196, 9.005, 4.545], [5.856, 2.555, 5.572], [6.462, 3.675, 2.972], [1.524, 3.365, 5.803], [0.22, 9.597, 8.331], [0.952, 5.803, 6.019], [4.666, 5.2, 6.932], [2.508, 1.903, 4.055], [8.173, 0.882, 9.794], [4.351, 3.686, 1.258], [5.897, 8.612, 3.683], [7.144, 6.723, 0.83], [5.502, 5.199, 9.535], [1.436, 7.694, 8.567], [0.958, 8.604, 7.633], [8.849, 9.696, 1.985], [1.093, 3.025, 9.482], [9.6, 1.004, 7.933], [4.995, 3.442, 5.029], [0.27, 1.65, 6.826], [3.354, 0.991, 4.534], [7.668, 6.25, 3.313], [9.081, 0.025, 0.621], [4.242, 0.217, 0.689], [2.894, 3.48, 6.451], [6.518, 7.922, 5.994], [5.686, 0.403, 6.344], [2.85, 2.681, 2.885], [8.959, 7.788, 6.461], [0.529, 9.548, 5.356], [9.659, 5.476, 6.831], [8.514, 2.671, 3.946], [6.139, 4.969, 2.132], [2.829, 8.254, 1.543], [1.201, 2.2, 4.719], [3.07, 6.301, 4.125]], "H": [[8.315, 7.121, 3.345], [8.302, 2.498, 1.652], [4.115, 6.149, 6.925], [5.687, 0.352, 5.266], [9.414, 5.099, 3.812], [6.606, 2.881, 2.233], [2.287, 9.753, 0.068], [3.849, 1.171, 8.633], [8.226, 5.055, 1.593], [5.656, 5.435, 6.559], [2.05, 6.832, 8.358], [6.446, 2.061, 4.817], [3.125, 0.398, 5.407], [1.538, 6.531, 1.609], [7.792, 6.295, 7.459], [1.059, 9.734, 2.617], [2.385, 8.349, 4.272], [6.498, 7.023, 6.587], [8.298, 5.292, 5.12], [8.031, 1.7, 3.898], [4.731, 7.426, 5.023], [9.153, 6.828, 8.377], [4.285, 0.833, 4.023], [2.968, 4.278, 3.952], [7.191, 4.361, 7.042], [7.605, 7.7, 0.859]]}}, "structure_relaxed_by_dft": {"cubic_cell_side_angstrom": 9.838, "positions_angstrom": {"C": [[7.517, 9.811, 2.385], [8.006, 3.823, 7.458], [9.287, 2.771, 1.361], [7.178, 9.236, 3.604], [3.885, 7.85, 2.457], [4.58, 0.986, 9.375], [4.146, 3.169, 2.604], [7.775, 3.769, 3.755], [6.28, 6.513, 3.823], [5.701, 8.48, 8.141], [6.23, 6.456, 9.684], [7.658, 2.681, 8.101], [3.986, 4.256, 5.796], [5.877, 1.384, 9.187], [7.95, 8.294, 5.733], [0.056, 9.574, 2.882], [3.412, 3.457, 0.255], [0.564, 8.32, 6.23], [8.354, 5.114, 4.055], [1.815, 2.868, 1.971], [5.792, 7.613, 4.726], [9.594, 2.721, 0.033], [2.76, 3.42, 7.8], [4.965, 8.737, 2.632], [5.882, 7.516, 8.863], [1.676, 4.78, 5.453], [6.495, 0.319, 1.493], [7.433, 5.712, 1.875], [0.17, 9.229, 9.7], [0.559, 3.115, 6.964], [5.345, 5.903, 3.065], [6.346, 2.074, 8.034], [5.397, 4.509, 0.932], [5.857, 8.988, 6.862], [8.729, 1.886, 8.861], [0.975, 8.052, 0.041], [2.982, 4.968, 4.771], [8.825, 6.614, 7.349], [6.849, 0.982, 0.313], [0.752, 1.064, 5.665], [3.019, 9.445, 0.783], [0.14, 2.638, 3.738], [1.441, 3.166, 8.173], [2.1, 3.108, 0.622], [5.117, 3.432, 3.585], [0.446, 2.826, 2.398], [2.241, 7.334, 4.623], [9.559, 9.351, 4.189], [4.718, 4.72, 8.413], [5.209, 9.716, 1.651], [1.665, 7.547, 1.234], [5.83, 1.753, 6.77], [9.33, 4.184, 7.112], [3.709, 3.833, 8.768], [1.324, 7.155, 5.617], [3.978, 6.545, 3.112], [8.22, 9.018, 4.543], [5.896, 2.549, 5.556], [6.474, 3.656, 2.974], [1.519, 3.363, 5.802], [0.199, 9.607, 8.329], [0.976, 5.805, 6.029], [4.655, 5.198, 6.925], [2.516, 1.875, 4.058], [8.15, 0.922, 9.79], [4.372, 3.631, 1.248], [5.907, 8.653, 3.688], [7.122, 6.714, 0.843], [5.496, 5.184, 9.535], [1.399, 7.683, 8.583], [0.943, 8.614, 7.641], [8.849, 9.747, 1.978], [1.079, 3.039, 9.485], [9.589, 1.032, 7.935], [5.021, 3.443, 5.032], [0.249, 1.656, 6.818], [3.36, 0.948, 4.533], [7.689, 6.243, 3.297], [9.069, 0.067, 0.618], [4.234, 0.21, 0.679], [2.899, 3.433, 6.45], [6.532, 7.917, 5.987], [5.714, 0.393, 6.34], [2.852, 2.649, 2.878], [8.979, 7.785, 6.449], [0.568, 9.552, 5.34], [9.685, 5.491, 6.858], [8.54, 2.674, 3.997], [6.162, 4.928, 2.126], [2.81, 8.262, 1.576], [1.208, 2.204, 4.715], [3.072, 6.287, 4.11]], "H": [[8.33, 7.123, 3.305], [8.293, 2.503, 1.668], [4.091, 6.143, 6.924], [5.788, 0.358, 5.262], [9.436, 5.098, 3.874], [6.624, 2.832, 2.262], [2.262, 9.772, 0.09], [3.825, 1.169, 8.615], [8.259, 5.055, 1.555], [5.651, 5.447, 6.559], [1.996, 6.803, 8.37], [6.466, 2.04, 4.795], [3.149, 0.345, 5.406], [1.485, 6.545, 1.623], [7.789, 6.286, 7.403], [1.08, 9.742, 2.585], [2.417, 8.341, 4.257], [6.51, 7.014, 6.579], [8.244, 5.29, 5.129], [8.078, 1.685, 3.999], [4.761, 7.423, 5.0], [9.084, 6.83, 8.398], [4.296, 0.79, 4.02], [2.969, 4.259, 3.951], [7.205, 4.461, 7.104], [7.566, 7.702, 0.891]]}}, "run_times": ["melt and quenches on learned NEPs in LAMMPS, and an anneal on PET-MAD-S 1.6, 6 runs (118 to 119 atoms): 5,817 to 6,933 s each on 4 vCPUs (AMD EPYC).", "r²SCAN+rVV10 relaxation in VASP, 5 runs (118 to 119 atoms): 327 to 442 s each on 16 vCPUs (AMD EPYC).", "a step, with no result, 3 runs: 33 to 82 s each on 16 vCPUs (AMD EPYC, Intel Xeon).", "r²SCAN+rVV10 elastic constants in VASP, 5 runs (118 to 119 atoms): 574 to 1,176 s each on 16 vCPUs (AMD EPYC, Intel Xeon).", "HSE06 levels in VASP, 3 runs (118 atoms): 53 to 118 s each on 16 vCPUs (AMD EPYC).", "r²SCAN optical spectrum in VASP, 3 runs (118 atoms): 353 to 393 s each on 16 vCPUs (AMD EPYC)."]}